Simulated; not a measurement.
{"formula": "Ba3In2Sn4", "space_group": "C2/m", "property": "band gap", "method": {"name": "HSE06, without phonons or spin–orbit coupling, but for the values that name the coupling", "program": "dft", "known_error": "In our tests HSE06 closed several narrow gaps, of up to 0.3 eV, and an optical one of 0.75 eV. A zero can also be false where the real crystal has a lower symmetry."}, "values": {"band_gap_eV": 0.0, "band_gap_with_spin_orbit_eV": 0.0}, "structure": {"cell": {"a": 13.831, "b": 4.776, "c": 10.07, "beta": 110.71}, "sites": [["Ba", "2a", 0, 0, 0], ["Ba", "4i", 0.3884, 0, 0.3195], ["In", "4i", 0.2975, 0, 0.6593], ["Sn", "4i", 0.1011, 0, 0.3927], ["Sn", "4i", 0.2952, 0, 0.9548]], "relaxed_in": "r²SCAN", "starting_structure": "a calculated one from the Alexandria database"}, "ground_state": {"method": "r²SCAN", "program": "dft", "energy_above_hull_meV_per_atom": 20, "band_gap_eV": 0.0, "band_gap_with_spin_orbit_eV": 0.0, "magnetic_order": "none"}, "notes_on_the_results": {"notes": ["The valence and conduction bands overlap, by at least 0.36 eV.", "When HSE06 is made self-consistent with spin–orbit coupling, any gap is still under 0.05 eV."]}, "run_times": {"this_property": ["HSE06 single point with band energies (9 atoms, 60 k-points, bands at 10 k-points): 28 s on 16 vCPUs (AMD EPYC).", "HSE06+SOC single point with band energies (9 atoms, 60 k-points, bands at 3 k-points): 2.7 min on 32 vCPUs (AMD EPYC).", "Together these used 93 vCPU-minutes."]}}